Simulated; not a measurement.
{"formula": "Na2ZrBr6", "space_group": "R-3", "property": "orbital make-up of the electronic states", "method": {"name": "r²SCAN+rVV10, with Löwdin's projections of the states", "program": "our DFT code", "known_error": "In our tests on 61 crystals, our DFT code and VASP agreed within 0.05 eV on a centre and 1 point on a share nine times in ten, but another choice of orbitals often changes a share by 10 to 60% of itself, and typically moves a centre by 0.1 eV, or by 0.3 for an early metal's d and 0.7 for a metal's p."}, "notes": ["Our DFT code projects the states on free atoms' orbitals, made orthogonal by Löwdin's method, and our own script averages over energy, so counts and shares are approximate.", "A shell's centre is the mean energy of the middle 80% of its filled states, over all its element's atoms, and its marks are the means around their 10% and 90% points. Its count includes its share of the bonds, so a formally empty shell has one too.", "Energies are from the valence-band top, and states are counted down to −17 eV. A shell may have gaps between its marks, so its centre is a mean and needn't be a level. Weight in a distant band can pull a mark far out, and the centre too.", "The shares of the highest filled and the lowest empty state are means over any states that are degenerate with them. Those within 0.3 eV can differ, since a flatter band nearby can outweigh that state.", "The rest of the states lies in shells that aren't named, such as most elements' outer s, or in no orbital, as between the atoms. Most metals' empty p shells aren't projected on, so their neighbours' counts and shares take in part of that weight.", "These states are calculated without spin–orbit coupling, which would split Br 4p.", "The remaining notes are on the crystal's structure and ground state.", "The gap of a halide in r²SCAN+rVV10 is typically 25 to 35% too narrow, by our tests."], "values": {"filled_shells": {"Zr 4d": {"electrons_per_atom": 2.5, "centre_eV": null, "lower_mark_eV": null, "upper_mark_eV": -1.6}, "Br 4p": {"electrons_per_atom": 5.4, "centre_eV": -1.38, "lower_mark_eV": -2.6, "upper_mark_eV": -0.4}}, "shares_within_0.3_eV_of_the_valence_band_top_percent": {"Br 4p": 99, "the rest": 1}, "shares_within_0.3_eV_of_the_conduction_band_bottom_percent": {"Zr 4d": 79, "Br 4p": 16, "the rest": 4}, "shares_of_the_highest_filled_state_percent": {"Br 4p": 99, "the rest": 1}, "shares_of_the_lowest_empty_state_percent": {"Zr 4d": 81, "Br 4p": 12, "the rest": 7}}, "structure": {"cell": {"a": 7.1, "c": 18.47}, "sites": [["Na", "6c", 0, 0, 0.3263], ["Zr", "3a", 0, 0, 0], ["Br", "18f", 0.014, 0.309, 0.0834]], "relaxed_in": "r²SCAN+rVV10", "starting_structure": "a calculated one, made by putting other elements into a structure from the Materials Project or the Crystallography Open Database and relaxing it with the learned potential PET-OMat"}, "ground_state": {"method": "r²SCAN+rVV10", "program": "our DFT code", "energy_above_hull_meV_per_atom": 0, "magnetic_order": "none"}, "notes_on_the_results": {"notes": ["Part of Zr 4d lies far down, among the s bands, which pull its lower mark down to −9.4 eV, and can pull its centre too, which comes out at −2.58 eV, so neither is given as a value."]}, "run_times": {"this_property": ["Our DFT code, r²SCAN+rVV10 single point with density of states (9 atoms, 5×5×5 k-mesh, 10×10×10 k-mesh for the density of states): 19 s on 16 vCPUs (Intel Xeon)."]}}